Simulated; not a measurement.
{"formula": "Na2IrAgH6", "space_group": "P-3m1", "property": "refractive index and optical absorption", "method": {"name": "r²SCAN by independent particles, moved to HSE06's gap, without excitons, local fields, phonons or spin–orbit coupling", "program": "dft", "known_error": "In our tests on 54 crystals with direct gaps over 1.2 eV, it missed the refractive index measured below the gap by 3% on average, while Abbe numbers were about a quarter too high, and absorption near the edge was often only half the measured."}, "notes": ["If p, d or f levels of Ir form a band edge, spin–orbit coupling mixes them, which can brighten a weak or forbidden transition, though not one that parity forbids, and can shrink the spread between polarisations.", "If this gap lies between the filled and the empty d levels of Ir, excitations within that shell can absorb light far below it.", "The onsets share the error of HSE06's gap. In our tests on nine compounds of Pd, Pt or Ir without moments, none an oxide, fluoride or chloride, HSE06 missed the measured gap by 0.3 eV on average, either way.", "The remaining notes are on the crystal's structure and ground state.", "The gap in r²SCAN is typically 20 to 30% too narrow, by our tests.", "With spin–orbit coupling a gap in r²SCAN is usually too narrow, so it needn't be nearer the real one than the gap without."], "values": {"refractive_index_at_long_wavelengths": 1.91, "electronic_permittivity": 3.66, "refractive_index_at_589_nm": 1.97, "refractive_index_at_589_nm_by_polarisation": {"across c": 1.89, "along c": 2.13}, "birefringence_at_long_wavelengths": 0.213, "birefringence_at_589_nm": 0.248, "abbe_number": 22, "onset_of_direct_absorption_at_1_per_μm_eV": 3.77, "onset_above_band_gap_eV": 0.49, "onset_of_direct_absorption_at_10_per_μm_eV": 4.52, "direct_absorption_at_589_nm_per_μm": 0, "efficiency_of_an_ideal_solar_cell_0.5_μm_thick_by_direct_absorption_percent": 0.5}, "structure": {"cell": {"a": 5.18, "c": 5.387}, "sites": [["Na", "2d", "1/3", "2/3", 0.155], ["Ir", "1a", 0, 0, 0], ["Ag", "1b", 0, 0, 0.5], ["H", "6i", 0.154, 0.846, 0.8245]], "relaxed_in": "r²SCAN", "starting_structure": "a calculated one from the Alexandria database"}, "ground_state": {"method": "r²SCAN", "program": "dft", "energy_above_hull_meV_per_atom": 47, "magnetic_order": "none"}, "notes_on_the_results": {"notes": ["Every transition is moved up by 0.78 eV, which makes the least direct gap 3.56 eV, as in HSE06. The band gap in HSE06 is 3.28 eV, and without phonons nothing is absorbed between the two.", "The transition across r²SCAN's least direct gap, at L, is weak: its Kane energy 2|p|²/m is 0.23 eV, as a mean over polarisations (0.34 across c and 0.00 along c). The first transition at that point whose mean Kane energy is 1 eV or more lies 0.97 eV higher.", "Some polarisation reaches 1 per μm at 3.63 eV, and at 4.28 eV all of them do, a spread of 0.66 eV. By axis, it is first reached at 3.63 eV across c and 4.28 eV along c.", "Up to 11 eV, the mean ε₂, smoothed by 0.1 eV, has a peak of 5.6 at 7.0 eV.", "Spin–orbit coupling, which is left out, narrows the band gap by 0.18 eV, but hardly changes the least direct one."]}, "run_times": {"this_property": ["HSE06 single point with band energies (10 atoms, 5×5×5 k-mesh, bands at 4 k-points): 12 s on 16 vCPUs (AMD EPYC).", "r²SCAN single point with independent-particle optics (10 atoms, 144 k-points, 64 bands, k·p interpolation between the k-points): 29 s on 4 vCPUs (Intel Xeon).", "r²SCAN single point with independent-particle optics (10 atoms, 144 k-points, 1 k-point for the optics, 21 empty bands): 11 s on 4 vCPUs (Intel Xeon).", "Together these used 5.9 vCPU-minutes."]}}